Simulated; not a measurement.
{"formula": "Ti2MnNiPt2Ga2", "space_group": "P-4m2", "property": "electric field gradients and quadrupole couplings", "method": {"name": "r²SCAN", "program": "our DFT code", "known_error": "These runs use our DFT code's usual PAW data, as the ground state did."}, "notes": ["The gradients are for atoms at rest. Vzz is the tensor's principal value of largest size. A coupling is the size of eQVzz/h, for the isotope's tabulated quadrupole moment Q (Stone, IAEA, INDC(NDS)-0833, 2021). A site's number counts its element's sites in the structure's order.", "Spin–orbit coupling is left out, which can move the gradients at and beside Pt. In our tests it moved some heavy elements' by next to nothing, and Bi's in Bi₂Se₃ by over half.", "The remaining notes are on the crystal's structure and ground state.", "r²SCAN can give a metal moments that are too large, or that the real one lacks, and can choose the wrong order."], "caution": "Some of these results are doubtful; see the notes after them.", "values": {"sites": {"Ti": {"Vzz_1e21_V_per_m2": -1.53, "asymmetry": 0.14, "isotope": "49Ti", "quadrupole_coupling_size_MHz": 9.16, "highest_NQR_line_MHz": 1.96}, "Mn": {"Vzz_1e21_V_per_m2": 0.95, "asymmetry": 0.22, "isotope": "55Mn", "quadrupole_coupling_size_MHz": 7.59, "highest_NQR_line_MHz": 2.25}, "Ni": {"Vzz_1e21_V_per_m2": -1.2, "asymmetry": 0.32, "isotope": "61Ni", "quadrupole_coupling_size_MHz": 4.71, "highest_NQR_line_MHz": 2.39}, "Pt1": {"Vzz_1e21_V_per_m2": -2.82, "asymmetry": 0.71, "Vzz_axis": "at right angles to c"}, "Pt2": {"Vzz_1e21_V_per_m2": 3.86, "asymmetry": 0.13, "Vzz_axis": "at right angles to c"}, "Ga": {"Vzz_1e21_V_per_m2": 4.33, "asymmetry": 0.64, "isotope": "69Ga", "quadrupole_coupling_size_MHz": 17.9, "highest_NQR_line_MHz": 9.55}}}, "structure": {"cell": {"a": 3.944, "c": 7.335}, "sites": [["Ti", "2g", 0, 0.5, 0.2593], ["Mn", "1a", 0, 0, 0], ["Ni", "1c", 0.5, 0.5, 0.5], ["Pt", "1b", 0.5, 0.5, 0], ["Pt", "1d", 0, 0, 0.5], ["Ga", "2g", 0, 0.5, 0.7453]], "relaxed_in": "r²SCAN", "starting_structure": "a calculated one from the Open Quantum Materials Database"}, "ground_state": {"method": "r²SCAN", "program": "our DFT code", "energy_above_hull_meV_per_atom": 84, "magnetic_order": "ferrimagnetic"}, "notes_on_the_results": {"notes": ["By Löwdin's projections in our DFT code, Pt1's d orbitals hold 8.93 electrons, and dxy + dx²−y² − (dxz + dyz)/2 − dz² is −0.01, with z along the axis of Vzz; Pt2's d orbitals hold 8.92 electrons, and dxy + dx²−y² − (dxz + dyz)/2 − dz² is +0.02, with z along the axis of Vzz. These counts move charge from anions to cations, so they compare only between sites with like neighbours, and to about 0.03 electron. A positive imbalance makes Vzz more positive, but uneven p orbitals, which aren't counted, often outweigh it.", "The gradient at Pt1 and Pt2 is what is left of large parts that cancel.", "The gradient at Ni is less sure than the known error says. In our repeats of gradients over 0.3 × 10²¹ V/m² that passed our other checks, our DFT code's and VASP's sizes differed by over a quarter at 17 of 48 sites of Ni, against 4% of the sites of most other elements.", "At Ti, Mn, Ni and Ga, a coarser mesh of k-points may change the gradient by up to a quarter, or by 0.04 × 10²¹ V/m² where it is small.", "We haven't compared a gradient at Pt1 and Pt2 with measurement, so the known error doesn't cover it.", "The gradients are those of the magnetic state, whose order, uneven filling of the orbitals or slight distortion can give a site a gradient or an asymmetry that the structure's symmetry forbids. Where it makes a site's atoms differ, the largest is given. Vzz runs from +2.06 to +3.86 at Pt2, from −1.53 to +0.61 at Ti, from −0.69 to +0.95 at Mn and from +3.61 to +4.33 at Ga. An NQR line leaves out the hyperfine field of that order, which would split it.", "The remaining notes are on the crystal's structure and ground state.", "The crystal's relaxation moved far from the starting structure.", "In its magnetic order, a distortion strains the crystal by up to 1.0% and shifts atoms by up to 0.05 Å, which is averaged out in the structure that is given."]}, "run_times": {"this_property": ["Our DFT code, r²SCAN single point with electric field gradients (16 atoms, 864 k-points, spin-polarised): 3.8 min on 16 vCPUs (Intel Xeon).", "Our DFT code, r²SCAN single point with electric field gradients on a coarser k-mesh as a check (16 atoms, 400 k-points, spin-polarised): 93 s on 16 vCPUs (Intel Xeon).", "Our DFT code, r²SCAN single point (16 atoms, 400 k-points, spin-polarised): 3.2 min on 16 vCPUs (AMD EPYC).", "Together these used 2.3 vCPU-hours."]}}